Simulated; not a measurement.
{"formula": "Mg2ZrZn", "space_group": "Pmma", "property": "Bader charges", "method": {"name": "r²SCAN, with Bader's analysis of the density", "program": "our DFT code", "known_error": "In our tests on over 100 crystals, our DFT code's and VASP's mean charges of an element differed by 0.01 e in the median, and by about 0.3 e at most, in perchlorates, where our DFT code's match a calculation with all the electrons."}, "notes": ["Sites are numbered by element in the order of the structure's list, and are given only where an element's atoms differ by 0.05 e or more.", "A Bader charge is not an oxidation state: in a salt it's usually smaller, and in an alloy it also counts how the atoms share the space.", "Our own script averages the atoms' charges, and gives any maximum of the density on a bond between two like atoms of a non-metal or metalloid to those atoms.", "Electrons between the atoms, as in an electride, count as an atom's unless the density has a maximum there."], "caution": "The crystal's structure or ground state is in some doubt; see the notes after the results.", "structure": {"cell": {"a": 4.779, "b": 3.369, "c": 9.895}, "sites": [["Mg", "2e", 0.25, 0, 0.1394], ["Mg", "2f", 0.25, 0.5, 0.8717], ["Zr", "2e", 0.25, 0, 0.6067], ["Zn", "2f", 0.25, 0.5, 0.359]], "relaxed_in": "r²SCAN", "starting_structure": "a calculated one from the Alexandria database"}, "values": {"mean_charges_e": {"Mg": 0.96, "Zr": 0.16, "Zn": -2.08}, "charges_of_unlike_sites_e": {"Mg1": 1.04, "Mg2": 0.88}, "mean_basin_volumes_Å3": {"Mg": 11.9, "Zr": 25.5, "Zn": 30.4}}, "ground_state": {"method": "r²SCAN", "program": "our DFT code", "energy_above_hull_meV_per_atom": 71, "magnetic_order": "antiferromagnetic", "kind_of_order_is_decided_in_this_method": false}, "notes_on_the_results": {"notes": ["The remaining notes are on the crystal's structure and ground state.", "The magnetic order is undecided, since the lowest states are too close to rank with confidence. DFT often gives a metal weak moments that the real one lacks, so this one's may not be real."]}, "run_times": {"this_property": ["Our DFT code, r²SCAN single point with Bader charges (16 atoms, 288 k-points, spin-polarised): 68 s on 16 vCPUs (Intel Xeon)."]}}